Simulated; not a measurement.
{"fragment": "cyclo[CH(SiH2)CHCHCHCH]", "formula": "SiC5H7", "face": "NiSi(111)", "about": "Part of a network of reactions for the thermal atomic layer deposition of NiSi on itself. The slab was cut from the crystal at rev-vdW-DF2's lattice (a = 5.156, b = 3.364, c = 5.600 Å), and is 8.2 Å thick, with its lowest 57% of atoms held and Ni and Si outermost. In rev-vdW-DF2 it had the lowest surface energy, by only 1 to 3%, of 39 endings of 9 low-index faces that aren't polar, each in its smallest cell, at chemical potentials midway between those of the film's equilibria with its two neighbouring solids. In rev-vdW-DF2's tests of this slab with Cl, CO and an adatom, a finer k-mesh than the energies' moved an energy of adsorption by up to 0.01 eV (0.8%), a wider cell (where the site was the same) by 0.009 eV (0.7%), and more held layers by 0.03 eV (2.3%), where the percentages are of those energies' mean size.", "method": "Plane-wave PAW DFT. rev-vdW-DF2 made the structures and vibrations, from starts that learned potentials proposed, and r²SCAN+rVV10, optB88-vdW and RPBE are single points on those structures. optB88-vdW is close kin to rev-vdW-DF2, so their agreement shows little, and RPBE has no dispersion, so it binds large fragments too weakly. A star marks what is adsorbed. Each fragment is alone in its cell on a clean face, where a film that grows is crowded and rough. Energies are electronic, with no zero-point energy unless they say so. The slab is Ni42Si48, with its lowest 51 atoms held, in a cell of 1.16 nm² by 25 Å, with a dipole correction. Its k-mesh is 2×2 shifted for structures and 3×3 shifted for energies, which are extrapolated from a Gaussian smearing of 0.2 eV. Each energy had a search for lower electronic states. rev-vdW-DF2's also tested for a magnet, and the other methods have spin only where it found one. Free molecules and solids were relaxed in rev-vdW-DF2 too, in cells and meshes of their own, and each method has one cutoff for them and the slab. Atoms count as bonded within 1.22 times the sum of their covalent radii plus 0.1 Å, and hollows of different stacking aren't told apart. Wavenumbers are with the slab held still, so by the reduced mass the stretch of a bond to one of its atoms is too low, by up to about half where that atom is much the lighter.", "search": "The learned potential PET-MAD relaxed 112 starts, which were made by docking it at random sites. It then tried 96 changes to the lowest. Another learned potential relaxed 144 more starts. DFT relaxed 5 of the proposed structures.", "known_errors": ["Against 9 binding energies of H, O and small molecules on Ru, Rh and Ir, derived from measurements, the mean absolute error was 0.33 eV (29% of the mean size) in rev-vdW-DF2, 0.49 (43%) in r²SCAN+rVV10, 0.33 (29%) in optB88-vdW and 0.29 (25%) in RPBE. In rev-vdW-DF2, all of them were too strong. RPBE's error is mostly that of NH₃ and two alkanes, which it binds too weakly or not at all. In rev-vdW-DF2, 7 differences between them of over 0.2 eV (0.61 on average) were 25% off, and 100% had the right sign. So rev-vdW-DF2 missed our pass mark (0.2 eV and 25%, with differences under 50% off and 85% right in sign). Trends between faces are barely tested. No measured case had a halogen, a precursor or a large ligand, or was on Mo or a compound.", "A random 75 early fragments were searched again, about three times as hard and from another seed. In rev-vdW-DF2 that found a state over 0.1 eV lower (3% of a mean formation energy) in 6 of them, by at most 0.8 eV. The larger ones among them had had about 50 to 65 starts on PET-MAD, where later ones have 112."], "first_starts_that_became_something_else_on_PET-MAD": {"[CH]1[CH][CH]2[SiH2][CH]2[CH]1*": 11, "cyclo[CH(SiH)CHCHCHCH]* + H*": 5, "cyclo[CCHCH(SiH2)CHCH]* + H*": 3, "[CH]1[CH][CH]2[SiH][CH]2[CH]1* + H*": 1, "others": 2}, "formation_energy_eV": {"reaction": "SiH4(g) + 5 CH4(g) → cyclo[CH(SiH2)CHCHCHCH]* + 8.5 H2(g)", "rev-vdW-DF2": 3.9, "r²SCAN+rVV10": 4.35, "optB88-vdW": 4.04, "RPBE": 6.03, "range": "2.13 eV, 47% of their mean size (0.45 eV without RPBE)", "signs": "agree"}, "in_rev-vdW-DF2": {"bonded": "Si to 1 Ni; C to 1 Si (×3); C to 1 Ni and 1 Si", "bonds_to_the_slab_Å": {"Si1–Ni(s)": [2.31], "C6–Si(s)": [1.92], "C8–Ni(s)": [2.13], "C8–Si(s)": [2.4], "C10–Si(s)": [1.9], "C12–Si(s)": [1.97]}, "own_bonds_Å": {"Si1–H2": 1.51, "Si1–H3": 1.5, "Si1–C4": 1.91, "C4–C6": 1.52, "C6–C8": 1.53, "C8–C10": 1.54, "C4–C12": 1.53, "C10–C12": 1.54}, "bader_charge_e": -1.72, "bader_charges_e": {"Si1": 2.05, "C4": -0.61, "C6": -0.6, "C8": -0.2, "C10": -0.62, "C12": -0.55}, "work_function_eV": {"clean": 4.92, "with_it": 4.47}, "d_band_centre_of_the_bonded_atoms_when_clean_eV": -1.96, "largest_move_of_a_slab_atom_Å": 0.57, "poses_and_their_eV_above_it_on_the_structures_mesh": [["Si to 1 Ni; C to 1 Si (×3); C to 1 Ni and 1 Si", 0.0], ["Si to 1 Ni and 1 Si; C to 1 Si (×2)", 0.15], ["Si to 1 Ni; C to 1 Si (×3); C to 1 Ni", 0.15], ["Si to 2 Ni and 2 Si; H to 1 Ni; C to 1 Si (×2)", 0.2], ["Si to 1 Ni and 1 Si; H to 1 Ni; C to 1 Si (×2)", 0.26]], "structure_Å": "Si1 0.00 0.00 1.81; H2 -0.14 -1.45 2.20; H3 -0.90 0.76 2.74; C4 1.81 0.45 2.24; H5 1.88 0.46 3.35; C6 2.85 -0.51 1.67; H7 2.89 -1.51 2.13; C8 4.19 0.24 1.63; H9 4.97 -0.11 2.32; C10 3.82 1.73 1.69; H11 4.26 2.26 2.55; C12 2.29 1.78 1.65; H13 1.87 2.67 2.15; Ni(s) -0.56 0.55 -0.36; Si(s) 3.05 -0.79 -0.22; Ni(s) 5.22 -0.10 -0.20; Si(s) 4.58 2.19 0.00; Si(s) 1.54 1.78 -0.18"}, "run_times": ["a search for a fragment's poses with the learned potential PET-MAD (103 atoms): 709 s on 16 vCPUs (AMD EPYC).", "relaxations with a learned potential, and not DFT (103 atoms): 26 s on one shared H100.", "rev-vdW-DF2 relaxation of a slab, 6 runs (90 to 103 atoms): 40 to 142 s each on 16 vCPUs (AMD EPYC).", "rev-vdW-DF2 single point on a slab, with a search for lower electronic states, 3 runs (90 to 103 atoms): 27 to 373 s each on 16 vCPUs (AMD EPYC).", "r²SCAN+rVV10 single point on a slab, with a search for lower electronic states, 2 runs (90 to 103 atoms): 126 to 200 s each on 16 vCPUs (AMD EPYC).", "optB88-vdW single point on a slab, with a search for lower electronic states, 2 runs (90 to 103 atoms): 44 to 76 s each on 16 vCPUs (AMD EPYC).", "RPBE single point on a slab, with a search for lower electronic states, 2 runs (90 to 103 atoms): 29 to 70 s each on 16 vCPUs (AMD EPYC).", "rev-vdW-DF2 force constants of an adsorbate by finite differences in the DFT code, 3 runs (103 atoms): 475 to 505 s each on 16 vCPUs (AMD EPYC)."]}